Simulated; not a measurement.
{"formula": "Mo2C", "space_group": "Pbcn", "property": "relaxed structure and ground state", "method": {"name": "PBE0", "program": "dft", "in_general": "The crystal is relaxed with density functional theory in a plane-wave PAW code, using PBE0, a hybrid functional with a quarter of exact exchange, with spin. DFT starts from a learned potential's guess (PET-MAD or PET-OMat) where that lies near the starting structure, and from the starting structure too where the guess goes far. A few collinear magnetic orders are tried wherever a moment survives, and the relaxation keeps the starting symmetry unless such an order lowers it. All this is at 0 K, for perfectly ordered crystals, without zero-point energy, spin–orbit coupling, a Hubbard U or long-range dispersion forces. Here r²SCAN relaxes each crystal first and searches its magnetic orders. PBE0 then relaxes it again on a coarser k-mesh, and its energy is corrected to the usual mesh by the change that r²SCAN shows between the two. In HSE06, where we tested it, that leaves an error of about 2 meV per atom in an insulator, and up to 20 in a metal. Where both functionals give a crystal no moments and a gap of over 0.15 eV, and r²SCAN shows that the coarser mesh displaces its structure, that is corrected in the same way."}, "notes": ["PBE0 began from r²SCAN's result, and ran on a coarser k-mesh. Its energy is corrected to the usual mesh by the change that r²SCAN shows between the two, which in a metal leaves it uncertain by 5 to 20 meV per atom."], "structure": {"cell": {"a": 4.691, "b": 5.998, "c": 5.186}, "sites": [["Mo", "8d", 0.2462, 0.1229, 0.0787], ["C", "4c", 0, 0.3786, 0.25]], "relaxed_in": "PBE0", "starting_structure": "a calculated one from the Materials Project", "before_relaxation": {"space_group": "Pbcn", "cell": {"a": 4.729, "b": 6.053, "c": 5.21}, "sites": [["Mo", "8d", 0.2455, 0.122, 0.0795], ["C", "4c", 0, 0.3775, 0.25]]}}, "values": {"volume_Å3_per_atom": 12.16, "density_g_per_cm3": 9.28, "formation_energy_eV_per_atom": -0.125, "band_gap_eV": 0.0, "magnetic_order": "none"}, "notes_on_the_results": {"notes": ["Relaxed Mo₂C: space group Pbcn, 12 atoms in the primitive cell, 12.16 Å³ per atom, 9.28 g/cm³", "Neighbours: Mo has 3 C (1 at 2.08, 1 at 2.09 and 1 at 2.12 Å) and 12 Mo at 2.86 to 3.01 Å. C has 6 Mo (2 at 2.08, 2 at 2.09 and 2 at 2.12 Å) [CMo₆ octahedron].", "Formation energy: −0.125 eV per atom, from bcc Mo (space group Im-3m) and graphite (space group P6_3/mmc).", "Magnetism: no moments. No lower state with moments came from a search in r²SCAN, or from a start with high spins in PBE0.", "r²SCAN had relaxed the crystal to 12.41 Å³ per atom.", "Band gap (PBE0): none, so it is a metal."]}, "run_times": {"this_calculation": ["r²SCAN single point, 7 runs (12 atoms): from 7 s (72 k-points) to 19 s (588 k-points) on 4 vCPUs, summing to 88 s.", "r²SCAN relaxation (12 atoms, 252 k-points, 6 steps): 16 s on 4 vCPUs (AMD EPYC).", "r²SCAN relaxation (12 atoms, 588 k-points, 4 steps): 8 s on 16 vCPUs (AMD EPYC).", "PBE0 single point, 3 runs (12 atoms, 72 k-points): from 44 s to 2.8 min (spin-polarised) on 16 vCPUs (AMD EPYC), summing to 6.0 min.", "PBE0 relaxation (12 atoms, 72 k-points, 7 steps): 6.0 min on 16 vCPUs (AMD EPYC).", "Together these used 3.3 vCPU-hours."]}}